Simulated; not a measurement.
{"fragment": "SiH3", "formula": "SiH3", "covered_by": "(Cp)*, 4 in the cell, or 2.3 a nm²", "abbreviations": {"Cp": "cyclopentadienyl, C5H5"}, "face": "Mo(110)", "about": "Part of a network of reactions for the thermal atomic layer deposition of Mo on itself. The slab was cut from the crystal at rev-vdW-DF2's lattice (a = 3.149 Å), and is 6.7 Å thick, with its lowest 50% of atoms held. In rev-vdW-DF2's tests of this slab with Cl, CO and an adatom, a finer k-mesh than the energies' moved an energy of adsorption by up to 0.03 eV (1.5%), a wider cell (where the site was the same) by 0.02 eV (0.8%), and more held layers by 0.02 eV (0.9%), where the percentages are of those energies' mean size. ", "method": "Plane-wave PAW DFT in our DFT code. rev-vdW-DF2 made the structures and vibrations, from starts that learned potentials proposed, and r²SCAN+rVV10, optB88-vdW and RPBE are single points on those structures. optB88-vdW is close kin to rev-vdW-DF2, so their agreement shows little. RPBE has no dispersion, so it binds large fragments too weakly, to the slab and to each other. A star marks what is adsorbed. Energies are electronic, with no zero-point energy unless they say so. PET-MAD ran with D3 dispersion. The slab is Mo100, with its lowest 50 atoms held, in a cell of 1.75 nm² by 22.5 Å, with a dipole correction. Its k-mesh is 2×2 shifted for structures and 3×3 for energies, which are extrapolated from a Gaussian smearing of 0.2 eV. Each energy had a search for lower electronic states. rev-vdW-DF2's also tested for a magnet, and the other methods have spin only where it found one. In a bond or a structure the slab's atoms are marked (s) and the layer's (l), and z is from the slab's highest atom under the layer alone. Atoms count as bonded within 1.22 times the sum of their covalent radii plus 0.1 Å, and hollows of different stacking aren't told apart. Wavenumbers are with the slab held still, so by the reduced mass the stretch of a bond to one of its atoms is too low, by up to about half where that atom is much the lighter. The layer is held still too, so the stretch of a heavy atom's bond to one of its light atoms can be several times too low. The layer's copies are spectators, and whatever the equation names is added to them. Every structure has that same count, which stay whole on the slab but are arranged anew, and its energy is taken against the layer alone, as its own search arranged it, which needn't be the lowest way. What is added can squeeze the spectators into the rest of a small cell, which can cost more than on a wide face at this coverage. Only a metal atom that is added, bare or in a complex, may bond to spectators, and not if one of its ligands is their like. Any other bond to one counts as another species, and so as another step. Whether such a layer would form, or last at a process's temperature, isn't tested here.", "the_layer_alone_in_rev-vdW-DF2": {"copies_by_their_bonds": {"C to 1 Mo; C to 2 Mo (×4)": 4}}, "known_errors": ["Against 9 binding energies of H, O and small molecules on Ru, Rh and Ir, derived from measurements, the mean absolute error was 0.33 eV (29% of the mean size) in rev-vdW-DF2, 0.49 (43%) in r²SCAN+rVV10, 0.33 (29%) in optB88-vdW and 0.29 (25%) in RPBE. In rev-vdW-DF2, all of them were too strong. RPBE's error is mostly that of NH₃ and two alkanes, which it binds too weakly or not at all. In rev-vdW-DF2, 7 differences between them of over 0.2 eV (0.61 on average) were 25% off, and 100% had the right sign. So rev-vdW-DF2 missed our pass mark (0.2 eV and 25%, with differences under 50% off and 85% right in sign). Trends between faces are barely tested. No measured case had a halogen, a precursor or a large ligand, or was on Mo or a compound.", "That check is of clean faces. Among spectators only two values were checked, water's binding among O on Ru and CO's barrier to burning among O on Rh (with 0.44 of a layer, against the measured 0.5), and the mean absolute error was 0.18 eV (20% of the mean size) in rev-vdW-DF2, 0.33 (37%) in r²SCAN+rVV10, 0.18 (21%) in optB88-vdW and 0.27 (30%) in RPBE. These are too few for a pass.", "A lower arrangement may exist. A fragment that is no step's reactant has seldom had such a start.", "Of 161 random states and tops on covered faces, a search twice as long from another seed found one lower by over 0.1 eV for 29 (18%), by 1.12 eV at most, and only a higher one for 25. It found one for 1 of the 2 that had none.", "In 14 random cases with no spin in the narrower cells, VASP's r²SCAN+rVV10 gave the saddles' heights over their two ends within 0.008 eV of this program's on average (1.0% of their mean size), and 0.04 eV at worst."], "search": "The learned potential PET-MAD relaxed 73 starts, and then 32 changes to the lowest. Some were set aside, as it broke up (18 starts); it bonded to a spectator (8 starts); a spectator broke up (1 start). Another learned potential relaxed the lowest again. DFT relaxed 4 of the proposed structures.", "reaction": "SiH4(g) → SiH3* + 0.5 H2(g)", "its_energy_eV": {"covered": {"rev-vdW-DF2": -2.25, "r²SCAN+rVV10": -2.51, "optB88-vdW": -2.1, "RPBE": -1.44, "range": "1.07 eV, 52% of their mean size (0.41 eV without RPBE)", "signs": "agree"}, "clean": {"rev-vdW-DF2": -2.11, "r²SCAN+rVV10": -2.36, "optB88-vdW": -1.95, "RPBE": -1.61}}, "rise_from_the_clean_face_eV": {"rev-vdW-DF2": -0.13, "r²SCAN+rVV10": -0.14, "optB88-vdW": -0.15, "RPBE": 0.16, "range": "0.31 eV, 214% of their mean size (0.02 eV without RPBE)", "signs": "differ, but only by RPBE's"}, "in_rev-vdW-DF2": {"bonded": "Si to 3 Mo; H to 1 Mo (×2)", "bonded_on_the_clean_face": "Si to 3 Mo; H to 1 Mo (×2)", "bonds_to_the_slab_Å": {"Si1–Mo(s)": [2.49, 2.55, 2.57], "H2–Mo(s)": [1.86], "H3–Mo(s)": [1.87]}, "own_bonds_Å": {"Si1–H2": 1.74, "Si1–H3": 1.68, "Si1–H4": 1.51}, "bader_charge_e": -0.62, "bader_charges_e": {"Si1": 1.11, "H2": -0.52, "H3": -0.57, "H4": -0.64}, "work_function_eV": {"the_layer_alone": 3.47, "with_it": 3.66}, "wavenumbers_cm-1": "180 212 326 422 513 520 583 937 1193 1425 1429 2050", "to_the_nearest_spectators_Å": ["H3–H(l) 2.30", "Si1–H(l) 3.06", "H2–H(l) 3.26"], "structure_Å": "Si1 0.00 0.00 1.77; H2 -1.32 1.13 1.85; H3 1.29 1.08 1.75; H4 0.06 -0.17 3.27; Mo(s) -0.48 -1.52 -0.15; Mo(s) -1.49 1.11 0.00; Mo(s) 1.33 1.08 -0.12; H(l) 2.58 2.77 2.64; H(l) 2.86 -0.78 2.52; H(l) -3.89 3.02 2.53"}, "notes": ["Some of the clean face's values are from a cell of another width."], "run_times": ["a search for a fragment's layers with the learned potential PET-MAD (190 atoms): 2,971 s on 16 vCPUs (AMD EPYC).", "anneals by molecular dynamics, and relaxations with a learned potential, and not DFT (140 atoms): 164 s on one shared H100.", "relaxations with a learned potential, and not DFT, 2 runs (140 to 144 atoms): 1 to 2 s each on one shared H100.", "rev-vdW-DF2 relaxation of a slab in our DFT code, 8 runs (140 to 144 atoms): 162 to 712 s each on 16 vCPUs (AMD EPYC, Intel Xeon).", "rev-vdW-DF2 single point on a slab in our DFT code, with a search for lower electronic states, 4 runs (140 to 144 atoms): 57 to 653 s each on 16 vCPUs (AMD EPYC, Intel Xeon).", "a search for a fragment's poses with the learned potential PET-MAD (104 atoms): 126 s on 16 vCPUs (Intel Xeon).", "a search for a fragment's poses among spectators with the learned potential PET-MAD (144 atoms): 431 s on 16 vCPUs (AMD EPYC).", "r²SCAN+rVV10 single point on a slab in our DFT code, with a search for lower electronic states, 2 runs (140 to 144 atoms): 424 to 674 s each on 16 vCPUs (Intel Xeon).", "optB88-vdW single point on a slab in our DFT code, with a search for lower electronic states, 2 runs (140 to 144 atoms): 139 to 156 s each on 16 vCPUs (AMD EPYC, Intel Xeon).", "RPBE single point on a slab in our DFT code, with a search for lower electronic states, 2 runs (140 to 144 atoms): 79 to 93 s each on 16 vCPUs (AMD EPYC).", "rev-vdW-DF2 force constants of an adsorbate by finite differences in our DFT code (144 atoms): 1,121 s on 16 vCPUs (Intel Xeon)."]}